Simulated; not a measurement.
{"formula": "CeZrSe4", "space_group": "C2/m", "property": "relaxed structure and formation energy", "method": {"name": "r²SCAN+rVV10", "program": "dft", "known_error": "On layered crystals in our tests, it missed measured formation enthalpies by 0.08 eV per atom and volumes by 1.9% on average. Its competing phases and elements may have used any of our builds. Put on one zero, their energies agreed within 0.13 meV per atom in nine of ten, but about one magnetic run in fifty ended in another state."}, "notes": ["A learned potential took the relaxation's first steps, and DFT finished it. No distortion of lower symmetry was looked for, except any that an order of spins or orbitals brings, so the crystal may be unstable against one.", "The hull is built from a list of measured and predicted phases of these elements, in the same method. Most of those were relaxed by a learned potential and then loosely by DFT, which in a few left the potential's cell as it was.", "In our tests the cohesive energies of 22 transition metals missed by 0.4 eV per atom on average, and a compound carries its elements' errors in proportion.", "A label such as Se1 counts that element's sites, in the structure's order.", "The formation energy is relative to fcc Ce, ω-Zr (lower in r²SCAN+rVV10 than its usual form) and trigonal Se.", "Our list of phases has no other structure of this formula, so none was compared.", "r²SCAN leaves the 4f electron of trivalent Ce at the Fermi level, which can make an insulator a metal. A partly filled 4f shell has several states in r²SCAN, and a calculation can end in one that is up to 0.1 eV per atom above the lowest."], "caution": "Some of these results are doubtful; see the notes after them.", "values": {"formation_energy_eV_per_atom": -1.624, "energy_above_hull_meV_per_atom": 130, "cohesive_energy_eV_per_atom": 5.15, "band_gap_eV": 0.73, "gap_is_direct": false, "least_direct_gap_eV": 0.78, "density_g_per_cm3": 5.29, "volume_Å3_per_atom": 28.64, "magnetic_order": "none", "dimensions_of_bonding": 2, "is_polar": false, "nearest_neighbours_Å": {"Zr–Se": 2.68, "Ce–Se": 2.84}, "neighbours": {"Ce": "6 Se (4 at 2.84 and 2 at 2.85 Å) [CeSe₆ octahedron, angles 84 to 96°]", "Zr": "6 Se (2 at 2.68 and 4 at 2.72 Å) [ZrSe₆ octahedron, angles 86 to 94°]", "Se1": "2 Zr at 2.72 Å and 1 Ce at 2.85 Å", "Se2": "1 Zr at 2.68 Å and 2 Ce at 2.84 Å"}, "shortest_distances_of_other_pairs_Å": {"Ce–Ce": 3.99, "Zr–Zr": 3.99}, "lowest_mixture_of_other_formulas": [{"formula": "Ce2ZrSe5", "space_group": "Pnma", "share_of_atoms": 0.667, "formation_energy_eV_per_atom": -2.009, "structure_is_from": "the Materials Project"}, {"formula": "ZrSe3", "space_group": "P2_1/m", "share_of_atoms": 0.333, "formation_energy_eV_per_atom": -1.243, "structure_is_from": "the Materials Project"}], "energy_above_that_mixture_meV_per_atom": 130}, "structure": {"cell": {"a": 12.551, "b": 3.994, "c": 6.986, "beta": 101.09}, "sites": [["Ce", "2a", 0, 0, 0], ["Zr", "2d", 0, 0.5, 0.5], ["Se", "4i", 0.1219, 0, 0.3885], ["Se", "4i", 0.3749, 0, 0.1433]], "relaxed_in": "r²SCAN+rVV10", "before_relaxation": {"source": "a calculated one from the Alexandria database", "space_group": "C2/m", "cell": {"a": 13.527, "b": 4.019, "c": 7.019, "beta": 99.27}, "sites": [["Ce", "2a", 0, 0, 0], ["Zr", "2d", 0, 0.5, 0.5], ["Se", "4i", 0.1138, 0, 0.3817], ["Se", "4i", 0.3838, 0, 0.15]]}}, "notes_on_the_results": {"notes": ["Through its 6 Se, Ce shares edges with 2 Ce and 4 Zr. Through its 6 Se, Zr shares edges with 4 Ce and 2 Zr.", "The strongest bonds, judged by their lengths, form layers, and the shortest contact between those is Se–Se at 3.85 Å.", "No moments survive from a start with parallel spins.", "The band gap is indirect, from a point near k = (0.2, 0.01, −0.3) to the zone-boundary point k = (1, 0, −0.5). The least direct gap lies at a point near k = (0.22, 0, −0.34). Here k is in the reciprocal axes of the conventional cell.", "At its size, the gap in r²SCAN+rVV10 is typically 20 to 40% too narrow, by our tests, and can be under half the real one.", "Its Ce comes out tetravalent, with no moment, which is doubtful in a compound without N, O, F or Cl: in our tests Ce was trivalent in all 30 such compounds that had a gap and a measured structure, though most of their formulas ask for that. So the real crystal, if it exists, may have moments on Ce, and then a narrower gap or none, whatever the method's usual error."]}, "run_times": {"relaxation_and_ground_state": ["The learned potential PET-MAD, first guess at the structure, which DFT may not use (6 atoms): 10 s on 4 vCPUs (AMD EPYC).", "r²SCAN+rVV10 single point, 2 runs (6 atoms): 14 s (60 k-points, spin-polarised) and 17 s (288 k-points) on 4 vCPUs (Intel Xeon).", "r²SCAN+rVV10 relaxation, 2 runs (6 atoms): 7 s (240 k-points, 2 steps) and 11 s (120 k-points, 7 steps) on 16 vCPUs.", "r²SCAN+rVV10 single point with band energies (6 atoms, 128 k-points, bands at 227 k-points): 7 s on 16 vCPUs (Intel Xeon).", "r²SCAN+rVV10 single point with band energies, 2 runs (6 atoms, 128 k-points): 12 s (bands at 30 k-points) and 13 s (bands at 31 k-points) on 4 vCPUs (Intel Xeon).", "Together these used 11 vCPU-minutes."]}}